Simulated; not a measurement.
{"formula": "La5Ti5O17", "space_group": "Pnnm", "property": "Bader charges", "method": {"name": "r²SCAN+U (U = 1.4 eV on Ti), with Bader's analysis of the density", "program": "our DFT code", "known_error": "In our tests on over 100 crystals, our DFT code's and VASP's mean charges of an element differed by 0.01 e in the median, and by about 0.3 e at most, in perchlorates, where our DFT code's match a calculation with all the electrons."}, "notes": ["Sites are numbered by element in the order of the structure's list, and are given only where an element's atoms differ by 0.05 e or more.", "A Bader charge is not an oxidation state: in a salt it's usually smaller, and in an alloy it also counts how the atoms share the space.", "Our own script averages the atoms' charges, and gives any maximum of the density on a bond between two like atoms of a non-metal or metalloid to those atoms.", "Electrons between the atoms, as in an electride, count as an atom's unless the density has a maximum there.", "The remaining notes are on the crystal's structure and ground state.", "The crystal's relaxation began in space group Pmn2_1 with 54 atoms in the primitive cell, and ended within 0.03 Å of the higher symmetry of space group Pnnm.", "Another structure of this formula, in space group P2_1/c, lies 7 meV per atom below the crystal.", "r²SCAN+U can choose the wrong magnetic order, or give one to a crystal that really has none."], "caution": "The crystal's structure or ground state is in some doubt; see the notes after the results.", "structure": {"cell": {"a": 5.519, "b": 31.308, "c": 3.958}, "sites": [["La", "2a", 0, 0, 0], ["La", "4g", 0.077, 0.2127, 0], ["La", "4g", 0.4844, 0.0926, 0], ["Ti", "2c", 0, 0.5, 0], ["Ti", "4g", 0.0393, 0.3222, 0], ["Ti", "4g", 0.4967, 0.5918, 0], ["O", "2d", 0, 0.5, 0.5], ["O", "4g", 0.0069, 0.9168, 0], ["O", "4g", 0.1802, 0.7242, 0], ["O", "4g", 0.1926, 0.3792, 0], ["O", "4g", 0.2068, 0.5511, 0], ["O", "4g", 0.2846, 0.6371, 0], ["O", "4g", 0.2943, 0.4656, 0], ["O", "4g", 0.3052, 0.2883, 0], ["O", "4g", 0.4953, 0.8282, 0]], "relaxed_in": "r²SCAN+U (U = 1.4 eV on Ti)", "starting_structure": "a calculated one from the Materials Project"}, "values": {"mean_charges_e": {"La": 2.18, "Ti": 2.3, "O": -1.32}, "charges_of_unlike_sites_e": {"La1": 2.16, "La2": 2.22, "La3": 2.16, "Ti1": 2.3, "Ti2": 2.34, "Ti3": 2.26, "O1": -1.36, "O2": -1.35, "O3": -1.29, "O4": -1.32, "O5": -1.35, "O6": -1.3, "O7": -1.35, "O8": -1.26, "O9": -1.32}, "mean_basin_volumes_Å3": {"La": 17.9, "Ti": 6.9, "O": 12.8}}, "ground_state": {"method": "r²SCAN+U", "program": "our DFT code", "energy_above_hull_meV_per_atom": 9, "magnetic_order": "ferromagnetic", "kind_of_order_is_decided_in_this_method": false}, "notes_on_the_results": {"notes": ["The remaining notes are on the crystal's structure and ground state.", "The magnetic order is undecided, since the lowest states are too close to rank with confidence.", "The ground state's Fermi level lies about 0.9 eV above a gap of about 2.6 eV, with 2 electrons between them for every 54 atoms.", "The crystal comes out as a metal with its U, which suits insulators: a U favours moments, and an order of charges or orbitals that would open a gap can be missed."]}, "run_times": {"this_property": ["Our DFT code, r²SCAN+U single point with Bader charges (54 atoms, 160 k-points, spin-polarised): 5.6 min on 32 vCPUs (AMD EPYC)."]}}